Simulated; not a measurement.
{"formula": "Sc2ZrCu3", "space_group": "P4/mmm", "property": "magnetic ground state among collinear orders", "method": {"name": "r²SCAN", "program": "dft", "known_error": "On metals with no moment on V to Ni or in an f shell in our tests, it told rightly whether a magnet has a net moment or is an antiferromagnet in 4 of 7, gave moments to 7 of 18 that have no magnetic order, and made weak magnets' moments several times too large. Its competing phases and elements may have used any of our builds. Put on one zero, their energies agreed within 0.13 meV per atom in nine of ten, but about one magnetic run in fifty ended in another state."}, "notes": ["The moments are spins alone, and a site's is that within a sphere whose radius is about 0.4 of its atom's shortest bond.", "A label such as Cu2 counts that element's sites, in the structure's order.", "r²SCAN can give a metal moments that are too large, or that the real one lacks, and can choose the wrong order."], "caution": "Some of these results are doubtful; see the notes after them.", "structure": {"cell": {"a": 3.229, "c": 9.819}, "sites": [["Sc", "2g", 0, 0, 0.3353], ["Zr", "1a", 0, 0, 0], ["Cu", "1d", 0.5, 0.5, 0.5], ["Cu", "2h", 0.5, 0.5, 0.1719]], "relaxed_in": "r²SCAN", "starting_structure": "a calculated one from the Alexandria database"}, "values": {"magnetic_order": "antiferromagnetic", "kind_of_order_is_decided_in_this_method": false, "net_moment_μB_per_formula_unit": 0.0, "site_moments_μB": {"Zr": [0.4, -0.4], "Cu2": [0.05, -0.05]}, "list_of_orders": [{"order": "parallel spins", "energy_meV_per_magnetic_atom": 0}, {"order": "the ground state's order (spins opposed in none of the Zr–Zr pairs at 3.23 Å, none at 4.57 Å and all at 9.79 Å)", "energy_meV_per_magnetic_atom": 1.0}, {"order": "spins opposed in 1/4 of the Zr–Zr pairs at 3.23 Å, half at 4.57 Å and none at 9.79 Å", "energy_meV_per_magnetic_atom": 25}, {"order": "spins opposed in half of the Zr–Zr pairs at 3.23 Å, half at 4.57 Å and none at 9.79 Å (0.3 μB on Zr)", "energy_meV_per_magnetic_atom": 34}]}, "ground_state": {"method": "r²SCAN", "program": "dft", "energy_above_hull_meV_per_atom": 23}, "notes_on_the_results": {"notes": ["By their coarse meshes of k-points, the list's energies can be several meV off.", "The magnetic order is undecided, since the lowest states are too close to rank with confidence. One of them has a net moment of 0.8 μB per formula unit, and the values are for another. Spins are parallel out to 9.69 Å, and opposed in all of the Zr–Zr pairs at 9.82 Å and in none at 10.21 Å. The spins form alternating (001) layers, 9.8 Å apart.", "This is the lowest state found from nine collinear starts. The list's distances and energies, per Zr, are from rougher runs with fewer k-points, on the structure relaxed from parallel spins. With the two compared states relaxed and with the full k-points, this state lies 1.5 meV per Zr below parallel spins. The list leaves out further states, from +35 up."]}}